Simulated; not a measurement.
{"formula": "SrMgCr(PO4)2", "space_group": "P-1", "property": "band gap and magnetic moments under pressure", "method": {"name": "r²SCAN+U (U = 1 eV on Cr), from cells of slightly less and more volume with the shape and atoms relaxed, at 0 K", "program": "dft", "known_error": "In our tests of r²SCAN on nine mostly stiff crystals without moments, the gap's dE/d ln V was on average 1.0 eV from the measured one and its dE/dP 7 meV per GPa, though a soft crystal's error per GPa can be many times that, and those tests say nothing of a magnet's slopes."}, "notes": ["The remaining notes are on the crystal's structure and ground state.", "In our tests on oxides, the gap in r²SCAN with a U missed measured ones by 0.5 eV on average, and was about as often too wide as too narrow.", "r²SCAN+U can choose the wrong magnetic order, or give one to a crystal that really has none."], "caution": "Some of these results are doubtful; see the notes after them.", "structure": {"cell": {"a": 5.649, "b": 6.592, "c": 9.251, "alpha": 109.32, "beta": 102.17, "gamma": 98.69}, "sites": [["Sr", "2i", 0.2341, 0.2033, 0.4415], ["Mg", "2i", 0.5052, 0.4187, 0.1485], ["Cr", "2i", 0.1392, 0.8537, 0.0441], ["P", "2i", 0.1165, 0.5781, 0.2614], ["P", "2i", 0.3402, 0.0246, 0.7951], ["O", "2i", 0.121, 0.9311, 0.8486], ["O", "2i", 0.1303, 0.411, 0.0997], ["O", "2i", 0.1352, 0.4777, 0.7043], ["O", "2i", 0.1593, 0.8086, 0.2539], ["O", "2i", 0.2488, 0.9895, 0.6208], ["O", "2i", 0.3407, 0.5581, 0.3797], ["O", "2i", 0.4544, 0.1069, 0.1773], ["O", "2i", 0.4554, 0.2731, 0.904]], "relaxed_in": "r²SCAN+U (U = 1 eV on Cr)", "starting_structure": "a calculated one from the Materials Project"}, "values": {"gap_slope_with_pressure_meV_per_GPa": 6.4, "gap_slope_with_log_volume_eV": -0.54, "least_direct_gap_slope_with_log_volume_eV": -0.54, "log_moment_slope_with_log_volume": 0.08, "hydrostatic_bulk_modulus_GPa": 85.4}, "ground_state": {"method": "r²SCAN+U", "program": "dft", "energy_above_hull_meV_per_atom": 30, "band_gap_eV": 2.63, "magnetic_order": "antiferromagnetic"}, "notes_on_the_results": {"notes": ["With 2% less and more volume (steps of 0.02 in ln V), and the shape and atoms relaxed, in the same magnetic order, the pressure changes by +1.83 and −1.59 GPa, which is a bulk modulus of 85.4 GPa. Each 1% of volume changes a by 0.39%, b by 0.26% and c by 0.43%, and the angles too.", "The r²SCAN+U gap changes by +12 meV when squeezed and by −9 meV when stretched, so dE/d ln V is −0.54 eV and dE/dP is 6.4 meV per GPa.", "The gap stays direct, so the least direct gap has nearly the same slope.", "The integral of the spin density's size, which is 0.31 μB per atom, changes by −0.15% when squeezed and by +0.16% when stretched, so d ln m/d ln V is 0.08.", "A slope of under 1 eV in the volume is within the method's error, so even its sign is unsure."]}, "run_times": {"this_property": ["r²SCAN+U relaxation in a fixed cell, 9 runs (26 atoms, 140 k-points, spin-polarised): from 82 s (2 steps) to 4.0 min (6 steps) on 16 vCPUs (AMD EPYC), summing to 26 min.", "r²SCAN+U single point with band energies, 3 runs (26 atoms, 140 k-points, bands at 84 k-points, spin-polarised): 83 s to 2.2 min each on 16 vCPUs (AMD EPYC), summing to 5.0 min.", "Together these used 8.4 vCPU-hours."]}}